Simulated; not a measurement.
{"formula": "MgZrGa2", "space_group": "P4/mmm", "property": "electric field gradients and quadrupole couplings", "method": {"name": "r²SCAN", "program": "dft", "known_error": "In our tests on 74 crystals, 83 quadrupole couplings of various elements lay typically 10% from the measured ones, and within 25% four times in five, though small ones can be far off."}, "notes": ["The gradients are for atoms at rest. Vzz is the tensor's principal value of largest size. A coupling is the size of eQVzz/h, for the isotope's tabulated quadrupole moment Q (Stone, IAEA, INDC(NDS)-0833, 2021)."], "caution": "Some of these results are doubtful; see the notes after them.", "values": {"sites": {"Mg": {"Vzz_1e21_V_per_m2": 1.45, "asymmetry": 0.0, "isotope": "25Mg", "quadrupole_coupling_size_MHz": 6.98, "highest_NQR_line_MHz": 2.09}, "Zr": {"Vzz_1e21_V_per_m2": -1.15, "asymmetry": 0.0, "isotope": "91Zr", "quadrupole_coupling_size_MHz": 4.89, "highest_NQR_line_MHz": 1.47}, "Ga": {"Vzz_1e21_V_per_m2": 8.38, "asymmetry": 0.91, "Vzz_axis": "at right angles to c", "isotope": "69Ga", "quadrupole_coupling_size_MHz": 34.6, "highest_NQR_line_MHz": 19.6}}}, "structure": {"cell": {"a": 4.222, "c": 4.002}, "sites": [["Mg", "1a", 0, 0, 0], ["Zr", "1c", 0.5, 0.5, 0], ["Ga", "2e", 0, 0.5, 0.5]], "relaxed_in": "r²SCAN", "starting_structure": "a calculated one from the Open Quantum Materials Database"}, "ground_state": {"method": "r²SCAN", "program": "dft", "energy_above_hull_meV_per_atom": 8, "magnetic_order": "none"}, "notes_on_the_results": {"notes": ["By Löwdin's projections, Ga's p orbital along the axis of Vzz holds 0.74 electrons, and the two across it 0.90 each on average. These counts move charge from anions to cations, so they compare only between sites with like neighbours, and to about 0.03 electron. In our tests an imbalance of under 0.2 electron followed the gradient poorly.", "At Mg and Zr, a coarser mesh of k-points may change the gradient by up to a quarter, or by 0.04 × 10²¹ V/m² where it is small.", "Where the asymmetry is near 1, Vzz's sign and axis say little."]}, "run_times": {"this_property": ["r²SCAN single point with electric field gradients (4 atoms, 13,718 k-points): 12 s on 16 vCPUs (AMD EPYC).", "r²SCAN single point with electric field gradients (4 atoms, 5,488 k-points): 19 s on 4 vCPUs (AMD EPYC).", "r²SCAN single point (4 atoms, 2,816 k-points): 20 s on 4 vCPUs (AMD EPYC).", "Together these used 5.8 vCPU-minutes."]}}